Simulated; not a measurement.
{"formula": "CaIn2P2", "space_group": "P6_3/mmc", "property": "effective masses", "method": {"name": "r²SCAN without spin–orbit coupling or phonons, as the bare bands' conductivity masses, averaged over each edge's carriers at 300 K", "program": "The DFT code and BoltzTraP2 26.3.1", "known_error": "In our tests against HSE06 with spin–orbit coupling, r²SCAN's mean masses were 8% off for the electrons of 12 semiconductors and 13% off for the holes of nine, which were mostly too light."}, "notes": ["A carrier's mass is the harmonic mean over directions.", "The distance to the next band is the least at one k-point, among the states within 0.1 eV of the edge."], "values": {"electron_mass_mₑ": 0.29, "electron_masses_by_direction_mₑ": {"in the ab plane": 0.34, "along c": 0.22}, "electron_density_of_states_mass_mₑ": 0.6, "effective_density_of_conduction_states_at_300_K_per_cm3": 1.2e+19, "conduction_bottom_at": "M", "distance_to_the_next_conduction_band_eV": 0.16, "hole_mass_mₑ": 0.22, "hole_masses_by_direction_mₑ": {"in the ab plane": 0.78, "along c": 0.091}, "hole_density_of_states_mass_mₑ": 0.38, "effective_density_of_valence_states_at_300_K_per_cm3": 5.8e+18, "valence_top_at": "Γ", "distance_to_the_next_valence_band_eV": 0.89}, "structure": {"cell": {"a": 4.049, "c": 17.479}, "sites": [["Ca", "2a", 0, 0, 0], ["In", "4f", "1/3", "2/3", 0.1701], ["P", "4f", "1/3", "2/3", 0.6027]], "relaxed_in": "r²SCAN", "starting_structure": "a measured one from the Crystallography Open Database"}, "ground_state": {"method": "r²SCAN", "program": "dft", "energy_above_hull_meV_per_atom": 0, "magnetic_order": "none"}, "notes_on_the_results": {"notes": ["The remaining notes are on the crystal's structure and ground state.", "At its size, the gap in r²SCAN is typically 20 to 40% too narrow, by our tests, and can be under half the real one."]}, "run_times": {"this_property": ["r²SCAN single point with band energies, 2 runs (10 atoms, 128 k-points): 9 s (bands at 28 k-points) and 12 s (bands at 68 k-points) on 4 vCPUs (AMD EPYC).", "r²SCAN single point with band energies, 4 runs (10 atoms, 128 k-points): from 4 s (bands at 101 k-points) to 13 s (bands at 320 k-points) on 16 vCPUs (AMD EPYC), summing to 32 s.", "BoltzTraP2, band interpolation and Boltzmann transport (10 atoms, 4 bands, 307 irreducible k-points): 20 s on 4 vCPUs (Intel Xeon).", "Together these used 11 vCPU-minutes."]}}